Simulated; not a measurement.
{"material": "amorphous In₅₄Zn₄₆ oxide", "nominal_atomic_percent": {"In": 23.79, "O": 55.95, "Zn": 20.26}, "how_its_cells_were_made": "The learned potential PET-MAD-S 1.6 cooled 6 melts of about 101 atoms (starting temperature 3000 to 3300 K) at 66 to 650 K/ps, with its pressure corrected to DFT's, to 45% of their starting temperature, and then to 300 K in a few ps. VASP, in r²SCAN+rVV10 without spin, then relaxed each glass's atoms and volume at 0 K. Springs kept the hot anions from pairing. So fast a quench leaves more disorder than a real glass has, and the composition may really crystallise or unmix.", "cell": "Number 4 of 6. One cell's values scatter about the glass's.", "atoms_in_the_cell": {"In": 24, "O": 57, "Zn": 21}, "structure": {"method": "A learned potential's quench, last relaxed in r²SCAN+rVV10 by our DFT code.", "cubic_cell_side_angstrom": 10.889, "positions_angstrom": {"In": [[5.2, 6.51, 3.84], [9.1, 8.09, 9.29], [3.74, 9.93, 3.34], [7.26, 3.27, 7.22], [3.56, 4.89, 6.98], [7.17, 6.5, 6.29], [6.96, 1.17, 9.8], [10.8, 4.49, 2.09], [5.78, 6.2, 9.37], [6.54, 0.56, 5.85], [5.25, 3.57, 1.44], [10.38, 4.44, 5.98], [4.05, 1.28, 7.5], [7.83, 6.54, 1.22], [7.2, 9.11, 3.89], [7.83, 3.74, 3.6], [2.0, 7.23, 4.24], [2.0, 1.66, 1.64], [4.08, 8.44, 6.37], [2.95, 8.18, 9.41], [10.46, 2.62, 9.76], [3.49, 6.34, 1.16], [0.41, 7.77, 1.21], [5.97, 9.05, 0.86]], "O": [[1.91, 7.03, 10.87], [10.6, 9.09, 10.67], [0.53, 1.33, 0.31], [3.66, 7.79, 2.83], [9.81, 6.44, 1.82], [2.68, 9.15, 4.99], [5.89, 7.93, 5.31], [7.04, 4.75, 1.89], [7.61, 1.14, 7.74], [5.51, 2.33, 6.36], [4.24, 5.01, 2.64], [8.51, 4.97, 6.92], [7.32, 10.21, 2.04], [2.38, 6.03, 8.3], [7.66, 5.6, 10.21], [10.81, 10.46, 5.42], [9.66, 4.82, 4.0], [5.11, 10.3, 7.05], [2.94, 3.14, 8.07], [4.54, 4.85, 10.66], [5.69, 4.97, 7.61], [7.96, 8.33, 0.13], [7.29, 7.58, 8.16], [4.8, 7.53, 10.87], [5.56, 10.59, 4.14], [1.99, 8.65, 7.54], [9.6, 9.41, 7.83], [8.91, 0.59, 10.38], [3.18, 3.62, 5.18], [0.17, 2.49, 5.61], [5.97, 10.19, 9.97], [4.93, 1.72, 9.31], [8.58, 7.7, 4.98], [0.48, 6.36, 5.59], [1.31, 3.08, 2.97], [3.59, 6.42, 5.45], [10.0, 10.68, 2.34], [2.39, 0.96, 6.38], [2.13, 0.44, 3.31], [1.61, 5.84, 2.57], [8.43, 3.22, 9.32], [6.53, 7.59, 2.52], [2.68, 10.17, 10.0], [4.58, 10.59, 1.54], [3.62, 2.36, 0.67], [8.2, 10.5, 5.14], [10.41, 6.56, 8.8], [4.64, 7.74, 8.24], [0.32, 4.25, 10.89], [0.43, 8.27, 3.24], [0.08, 3.95, 8.05], [5.91, 2.57, 3.26], [6.64, 2.17, 0.7], [9.17, 3.13, 1.81], [6.41, 5.02, 4.8], [8.12, 2.47, 5.3], [0.23, 1.01, 8.52]], "Zn": [[7.91, 3.7, 0.32], [9.73, 1.38, 1.47], [1.19, 2.33, 7.37], [4.16, 0.37, 10.61], [9.1, 5.1, 8.84], [1.49, 10.15, 6.47], [3.76, 3.3, 9.8], [9.3, 0.31, 8.33], [9.42, 9.16, 5.97], [0.43, 10.21, 3.58], [1.07, 5.32, 9.51], [6.15, 0.84, 2.38], [1.86, 1.97, 4.72], [0.8, 10.62, 9.99], [8.96, 9.93, 0.85], [5.08, 3.4, 4.78], [6.08, 9.15, 8.38], [0.87, 7.05, 7.37], [9.61, 1.16, 5.28], [2.59, 4.44, 3.55], [9.94, 6.81, 3.96]]}}, "density": {"method": "The volume that VASP's r²SCAN+rVV10 gave after the learned potential's quench.", "known_error": "It was 4% from the measured density (root mean square) in 45 oxide glasses and dense films.", "g_per_cm3": 6.48}, "thermal_conductivity": {"method": "Calculated by the harmonic theory of Allen and Feldman, in r²SCAN+rVV10 without spin, by our plane-wave PAW DFT code. That relaxed the cell's atoms again at its volume, to 0.003 eV/Å, and found its force constants by perturbation theory, at 500 eV and Γ. They were interpolated to 4×4×4 wavevectors, with the long-ranged forces of the Born charges. A mode's diffusivity sums its couplings to the others by the heat flux, and we gave that sum's delta function a Gaussian's standard deviation of 0.93 meV, which is four spacings of the lower half of the modes. The modes have Bose–Einstein statistics, and the structure is frozen at every temperature. Anharmonicity, the long free paths of sound waves, any electrons' heat and a film's interfaces are left out.", "known_error": "It usually reads low, and it failed its check on films. For about 55 bulk oxide glasses at room temperature, it gave a median 0.8 of the measured value, and 0.65 to 1.1 for eight in ten. About a quarter of those were measured as diffusivities, which we multiplied by our own heat capacities. For 19 oxide and nitride films the median was 0.8 too, but that range was 0.5 to 1.6, and it predicted the changes between one laboratory's films no better than assuming none. In–Zn and In–Ga–Zn oxides read 0.45 to 0.75, and no oxide of Hf or Zr could be checked. Other temperatures are nearly unchecked, and the cold values can be much lower still, as Si₃N₄'s was at 100 K.", "at_300_k_w_per_m_k": 0.85, "along_x_y_and_z_at_300_k_w_per_m_k": [0.798, 0.883, 0.868], "by_temperature_w_per_m_k": {"100 K": 0.49, "150 K": 0.638, "200 K": 0.738, "250 K": 0.805, "300 K": 0.85, "400 K": 0.903, "500 K": 0.931, "600 K": 0.948}}, "dielectric_response": {"method": "Perturbation theory in r²SCAN+rVV10 by our DFT code, on a shifted 2×2×2 mesh, with the ions' part from the harmonic modes at Γ. One soft mode can dominate that part in a cell.", "known_error": "These weren't themselves checked against measurements. In 356 oxide cells both constants were a median 2% above those of a method in VASP, whose static constant erred by about 25% against measured oxides. That one was 1.6 to 1.8 times too high for five of nine films with much La or Zr, and only 0.4 to 0.6 of the four highest measured constants, those of Nb₂O₅, SrTa₂O₆, LaLuO₃ and a bismuth borate.", "electronic_dielectric_constant": 4.57, "static_dielectric_constant": 14.5, "mean_born_charges_e": {"In": 3.23, "O": -2.15, "Zn": 2.13}}, "notes_on_the_results": {"remarks": ["4 of the 6 melts showed Bragg peaks at first, and ended amorphous only when cooled again, faster."]}, "run_times": ["r²SCAN+rVV10 relaxation, perturbation theory with a field and Allen–Feldman sums in our DFT code (102 atoms): 745 s on 16 vCPUs (AMD EPYC)."]}